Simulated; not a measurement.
{"film": "NiSi2", "face": "NiSi₂(111)", "precursor": "Ni(CH2CHCH2)Cp", "co_reactants": ["SiH2I2"], "abbreviations": {"CpH": "cyclopentadiene, C5H6", "Cp": "cyclopentadienyl, C5H5"}, "about": "A calculated cycle of thermal atomic layer deposition (ALD), in growth on one face of the film itself, so it says nothing of nucleation on another material. Its values are calculated, and use a measurement only where they say so. The precursor and the process may never have been tried, and volatility wasn't calculated. * marks an adsorbed species, (g) a gas and (s) a solid. Formulas show which atoms are joined, and no multiple bonds.", "caveat": "In rev-vdW-DF2's tests of this slab with Cl, CO and an adatom, a finer k-mesh than the energies' moved an energy of adsorption by up to 0.02 eV (2.5%), a wider cell (where the site was the same) by 0.009 eV (1.1%), and more held layers by 0.01 eV (1.2%), where the percentages are of those energies' mean size.", "series": ["Thermal ALD on NiSi₂(111) with SiH2I2, in which the metal's precursor changes", "Thermal ALD on NiSi₂(111) from Ni(CH2CHCH2)Cp, in which the co-reactant changes", "Thermal ALD from Ni(CH2CHCH2)Cp and SiH2I2, in which the film or its face changes"], "conditions": "Ni(CH2CHCH2)Cp at 10 Pa for 2 s, then SiH2I2 at 100 Pa for 10 s, each followed by 5 s in vacuum.", "method": {"slab": "The slab was cut from the crystal at rev-vdW-DF2's lattice (a = 5.437 Å), and is 10.9 Å thick, with its lowest 50% of atoms held and Si outermost. In rev-vdW-DF2 it had the lowest surface energy of 18 endings of 9 low-index faces that aren't polar, each in its smallest cell, at chemical potentials midway between those of the film's equilibria with its two neighbouring solids.", "dft": "Plane-wave PAW DFT in our DFT code. Each adsorbed fragment and each step was calculated alone on a slab about 11 to 14 Å wide. Learned potentials proposed poses and paths, and rev-vdW-DF2 gave the structures and the adsorbates' harmonic vibrations. r²SCAN+rVV10, optB88-vdW and RPBE are single points on those. optB88-vdW is close kin to rev-vdW-DF2, so their agreement shows little. RPBE has no dispersion, and can leave a molecule unbound on those structures, which acts as a false barrier to its landing, so its kinetics means little for bulky precursors.", "network": "The steps were listed by rule: the loss of each ligand, the scissions of small fragments, chosen transfers of H and of ligands, and the ways to volatile products. A step outside that list may be faster. A metal complex or silane that any of our cycles doses is taken only in the pose in which it lands, even where a step makes it on the face. Some have a form that is lower by 0.2 to about 2 eV, so such a step can be far too slow. A larger ligand breaks down only by the one or two routes that a rough search with the learned potential PET-MAD found easiest, and takes H in one order. That choice matters: for one Ru precursor, adding other cycles' carbon fragments cut the growth 7 to 600 times, and the precursor's own deposition thousands of times.", "rates": "Harmonic transition-state theory, on the adsorbates' own modes less a saddle's lowest, with those under 50 cm⁻¹ raised to that, and ideal gases with their full entropy. There's no tunnelling, and equivalent paths count once. Diffusion and a molecule's landing in its adsorbed state are assumed to have no barrier. An atom joins or leaves a solid, with no barrier, as a bare adatom. On a flat face a lone one usually lies well above the solid, so the last ligand may leave more easily at a real step or island. A metal atom can also do so with one of the face's O, as at a kink, and in a further run with one halogen. Either can give etching, which may or may not be real. Where DFT's layers of a compound film's own elements, or of Al or Zn, gather into islands, atoms also pass straight between those and the solids, which can speed etching as well as growth, though a step's values are a lone adatom's. Other atoms first have to leave theirs.", "simulation": "Our own mean-field rate equations, with 15 sites a nm² and nothing fitted to measurements, ran from the clean face for up to 100 cycles. Residues can go on building up for thousands, so even a growth that isn't marked as still changing may later fall, or stop. By-products never return, one with a metal, Si or B but no C or H leaves no faster than its vapour pressure in that functional allows (where it isn't also a reactant, and the calculated solids and 100 Pa of O2 can make it up; RPBE's is often many powers of ten above the others', and can give false etching), and the face keeps its structure. In a cycle, residues stay on top and block the face, and a solid that their chemical potentials favour is only noted. The precursor was also run by itself, on the steps that all its cycles on this face share, and once more with its metal's carbides, nitrides, oxides and phosphides free to grow and one atomic layer of the film within reach. Any carbon of its own can also become graphite, with no barrier, in a third such run, and in no other. In those three its own O, and its N except on a nitride, are crowded as its other fragments are. No other solid has a surface of its own, so the model can miss the growth of an oxide that ends a real window. The cycles ended sooner only where they repeated exactly, or were very slow to integrate. Any others are marked as still changing if their deposit varied by over 5% plus 0.005 atoms a nm² in the last 30, unless they swing. A swing's mean can depend on the time steps. The metal and each calculated compound of the film's two elements can grow, with no barrier to nucleation or to mixing, though a bare metal atom reaches a compound only through its pure solid, and one atomic layer of the earlier film can react in each cycle, or in the whole of a reactant's run by itself. Many windows rest on that depth. Si or B that nothing takes up stays adsorbed, so its dose limits itself by assumption. Bare foreign adatoms that are under 1e-20 a site name no solid, unless the face also holds islands of them, or bare carbon chains.", "crowding": "A fragment's binding weakens as in DFT's layers of it, or of one with the same two or more atoms other than H, and steeply beyond the densest, which a small cell can make too sharp for a large ligand. Any other, and NH3, is raised by the layer's spreading pressure times its van der Waals footprint, and if it's volatile by at most its binding. Any attraction in DFT's layers is left out, unless single atoms gather into islands. A gas with a calculated vapour pressure counts as volatile above 1e-4 Pa, a sharp switch that can itself start or stop the growth. Only this cycle's own layers lend their curves, so another cycle on this face may crowd the same fragment differently. A molecule that may lie on top of the layer takes almost no room, so one that evaporates slowly can pile up past a layer. A metal complex's saddle is raised as its reactants are, and any other by the mean of its two sides. There are no hydrogen bonds between unlike species, so NH3 and H2O are hindered too much. In 5678 of our rev-vdW-DF2 calculations of a fragment or a saddle in a layer of another, made after this rule was chosen, the mean rise was 0.52 eV, and 0.80 eV by this rule, whose mean error was 0.50 eV (77% of the rises' mean size). 40% of those layers were of O, CO, Cl or F, and 75% on pure metals. A full layer can jam, since a step's products need their whole size in it, which can give a false lack of growth. Growth can be very sensitive to those sizes: making one residue 7% smaller cut one cycle's a hundredfold, and giving fragments that differ only in H their own sizes, in place of one, moved some onsets by over 200 K, in several functionals alike. The model also assumes that H crowds only H, that bare metal atoms crowd only each other, that a co-reactant's own O, N, halogen, Si, B, Al or Zn species crowd only each other (but for O beside a halide or oxide precursor), and that all the rest crowd each other. In DFT's layers those groups do crowd each other. The assumption stands in for a real layer's defects and for reactions on top of it, so the groups' amounts can add up to more than a real face holds. One further run has a single group. Where a layer was calculated in two cells, and its lone fragment binds more strongly in the wider one than in the narrower, that gain is left out, as is any smaller repulsion."}, "checks_against_measurements": ["This model missed our pass mark against published processes (70% of each outcome right, and temperatures within 50 K, better than guessing their median and 75% in order). So did an earlier version, whose cases guided its changes. It ran at its own doses, on flat faces, and is fitted to no case, but wasn't built blind to any. Growth counted, self-limited or not, at any temperature that the paper tried, unless one foreign solid stayed favoured. The figures are rev-vdW-DF2's. Its new cases are too few for a pass. Of 6 processes that grew the metal, it grew it in 3, but all of those are just old cases with one more dose. In 6 that grew an oxide or a nitride, it grew no metal, but nothing else either. For 7 precursors, its temperatures of decomposition were a mean 219 K from the published ones (42% of the absolute temperature; +162 K with its sign), or 120 K (23%; +40 K) if their carbon can become graphite, against 85 K for guessing their median. Many of the published ones are only upper bounds, and one is disputed. On the old cases, which are no test of the changes, it grew the metal in 19 of the 24 that did (RPBE in 4, and rev-vdW-DF2 in 2 if every adsorbate crowds every other), and wrongly in 3 of the 11 that didn't. It was off by 78 K (16%; +58 K) in 18 lowest reported temperatures of growth, against 47 K for guessing, and by 267 K (50%; +255 K) in 8 of decomposition, or 126 K (24%; +37 K) with graphite, against 86 K. Temperatures outside 50 to 650 °C count as those ends, and without graphite 9 of the 15 precursors didn't decompose below 650 °C. Most of the processes that grew the metal burn the ligands of Ru, Rh or Ir, and none confirms the model's growth from a chloride, or of a silicide or an aluminide.", "Against the tabulated enthalpies of 26 whole reactions of 12 precursors (halides, carbonyls and RuO₄), for each molecule of precursor, the mean absolute error was 1.57 eV (47% of the mean size) in rev-vdW-DF2, 1.59 (47%) in r²SCAN+rVV10, 1.94 (57%) in optB88-vdW and 1.76 (52%) in RPBE. Every one was too far uphill in every method, so the methods' spread doesn't show this error. VASP repeated three of them in all but RPBE, and was a further 0.05 to 0.36 eV uphill (2% to 13% of the error). In rev-vdW-DF2, 93 differences between them of over 0.3 eV (5.1 on average) were 15% off, and 95% had the right sign. So rev-vdW-DF2 missed our pass mark (0.5 eV and 15%). For 3 that burn two precursors' ligands, the mean absolute error was 5.53 eV (8.9% of the mean size) in rev-vdW-DF2, 4.46 (7.1%) in r²SCAN+rVV10, 5.67 (9.1%) in optB88-vdW and 4.88 (7.8%) in RPBE. So rev-vdW-DF2 missed our pass mark (the same).", "Against 15 barriers of small molecules on Ru, Rh, Ir and NiAl, derived from measurements (three are those of functionals that match molecular beams, one of them RPBE), the mean absolute error was 0.41 eV (46% of the mean size) in rev-vdW-DF2, 0.50 (55%) in r²SCAN+rVV10, 0.35 (39%) in optB88-vdW and 0.16 (18%) in RPBE. On average rev-vdW-DF2 put the 7 from the gas 0.56 eV (77%) too low, the 5 splittings on the surface 0.29 eV (31%) too low and the 3 recombinations 0.28 eV (22%) too high. In rev-vdW-DF2, 29 differences between them of over 0.2 eV (0.87 on average) were 58% off, and 86% had the right sign. So rev-vdW-DF2 missed our pass mark (0.2 eV and 25%, with differences under 50% off and 85% right in sign). RPBE met it. Trends between faces are barely tested. No measured case had a halogen, a precursor or a large ligand, or was on Mo or a silicide.", "Against 9 binding energies of H, O and small molecules on Ru, Rh and Ir, derived from measurements, the mean absolute error was 0.33 eV (29% of the mean size) in rev-vdW-DF2, 0.49 (43%) in r²SCAN+rVV10, 0.33 (29%) in optB88-vdW and 0.29 (25%) in RPBE. In rev-vdW-DF2, all of them were too strong. RPBE's error is mostly that of NH₃ and two alkanes, which it binds too weakly or not at all. In rev-vdW-DF2, 7 differences between them of over 0.2 eV (0.61 on average) were 25% off, and 100% had the right sign. So rev-vdW-DF2 missed our pass mark (0.2 eV and 25%, with differences under 50% off and 85% right in sign). Trends between faces are barely tested. No measured case had a halogen, a precursor or a large ligand, or was on Mo or a compound."], "this_network": {"fragments": 86, "steps": {"with a saddle": 115, "with no saddle on their lowest proposed path": 9, "with an estimated top": 4, "dropped, since a fragment of theirs falls apart by itself": 1}, "layers": 14}, "how_steps_are_given": "Each functional's list is the reaction energy and the barrier (electronic, in eV), and log10 of the rate constant per second at 200, 300 and 400 °C. All are for the bare face, and count from reactants that lie apart, so crowding changes them. A rate is the constant times each reactant's coverage, and a landing's is for one site at its dose's pressure. The bonds and the prefactor are rev-vdW-DF2's, and the prefactor goes with the electronic barrier at 300 °C. The lists of fastest steps rank only scissions, chosen transfers and desorption, and not additions or most other reverse steps, which may be faster.", "cycle": {"simulation": "rev-vdW-DF2's at 375 °C", "outcome": "self-limited growth", "its last cycle's balance for each Ni atom, to two figures, without traces but with side reactions, which an endless supply of gas can make huge": "Ni(CH2CHCH2)Cp(g) + 2.8 SiH2I2(g) → NiSi2(s) + CpH(g) + 0.68 CH3CHCH2(g) + 0.32 CH2CCH2(g) + 0.82 SiI2(g) + 0.17 H2(g) + 4 HI(g)", "route": "One closed route along that cycle's net flows, for one unit of NiSi2. Others run beside it, so its net reaction needn't be the balance.", "net": {"reaction": "Ni(CH2CHCH2)Cp(g) + 3 SiH2I2(g) → NiSi2(s) + CpH(g) + CH3CHCH2(g) + SiI2(g) + 4 HI(g)", "electronic energy, and free energy at 200, 300 and 400 °C with each gas at 1 bar, in eV": {"rev-vdW-DF2": [1.5, -0.49, -0.88, -1.28], "r²SCAN+rVV10": [1.99, 0.0, -0.4, -0.79], "optB88-vdW": [1.83, -0.16, -0.55, -0.95], "RPBE": [1.6, -0.39, -0.79, -1.18]}, "agreement": "The functionals agree on the sign at 300 °C, where they differ by up to 0.48 eV, or 73% of its mean size.", "by_other_methods": {"about": "Enthalpy at 298 K, partly from measurement. The gases and the solid's free atoms are in each method, in Gaussians, with rev-vdW-DF2's vibrations. The atoms condense by their elements' measured enthalpies of sublimation (CRC Handbook, 2000), and a compound forms from its elements in rev-vdW-DF2. It has no spin–orbit coupling, whose lowering of a heavy atom would put deposition further downhill. No rate or simulation uses it. Against the tabulated enthalpies of 12 reductions of gaseous halides and oxides by H₂, the mean absolute error was 0.46 eV (20% of the mean size) in ωB97M-V, 0.55 (23%) in ωB97M(2) and 0.35 (15%) in CCSD(T). So ωB97M-V missed our pass mark (0.5 eV and 15%). On the 26 reactions by which the slabs' methods were checked, the mean absolute error was 0.72 eV (21% of the mean size) in ωB97M-V, 0.85 (25%) in ωB97M(2) and 0.32 (9.4%) in CCSD(T). On the 3 that burn ligands, the mean absolute error was 1.68 eV (2.7% of the mean size) in ωB97M-V, 1.68 (2.7%) in ωB97M(2) and 0.32 (2.1%) in CCSD(T) (on the 1 that gave a value). No scored case had Rh or Ir. The double hybrid ωB97M(2) can break down on Ni and Co complexes: it gives 4.0 eV for Ni(CO)4 → Ni + 4 CO, over twice CCSD(T)'s 1.9. No scored case had Co.", "enthalpy_at_25_°C_eV": {"CCSD(T)": 1.91, "ωB97M-V": 1.04, "ωB97M(2)": 3.08}}}, "doses": [{"dose": "Ni(CH2CHCH2)Cp", "sum": "Ni(CH2CHCH2)Cp(g) + 2 Si* → NiSi2(s) + cyclo[CCHCHCHCH]* + CH3CHCH2(g)", "steps": [{"step": "Ni(CH2CHCH2)Cp(g) → Ni(CH2CHCH2)(Cp)*", "rev-vdW-DF2": [-1.72, 0.0, 3.8, 3.8, 3.7], "r²SCAN+rVV10": [-1.94, 0.0, 3.8, 3.8, 3.7], "optB88-vdW": [-1.84, 0.0, 3.8, 3.8, 3.7], "RPBE": [-0.45, 0.0, 2.7, 2.0, 1.6]}, {"step": "Ni(CH2CHCH2)(Cp)* → Ni(Cp)* + CH2CHCH2*", "note": "Its top is the highest of several saddles.", "rev-vdW-DF2": [-1.27, 0.31, 10.8, 11.3, 11.7], "r²SCAN+rVV10": [-1.28, 0.43, 9.5, 10.3, 10.8], "optB88-vdW": [-1.19, 0.25, 11.4, 11.8, 12.2], "RPBE": [-1.08, 0.27, 11.2, 11.7, 12.1], "bonds_at_the_saddle": "Ni–C 2.82 Å", "log10_prefactor": 14.0}, {"step": "Ni(Cp)* → Ni* + (Cp)*", "rev-vdW-DF2": [0.28, 0.51, 7.8, 8.8, 9.4], "r²SCAN+rVV10": [0.31, 0.62, 6.7, 7.8, 8.6], "optB88-vdW": [0.23, 0.49, 8.0, 8.9, 9.5], "RPBE": [0.17, 0.51, 7.9, 8.8, 9.4], "bonds_at_the_saddle": "Ni–C 2.39 Å", "log10_prefactor": 13.2}, {"step": "(Cp)* → cyclo[CCHCHCHCH]* + H*", "rev-vdW-DF2": [0.08, 1.33, -0.6, 1.6, 3.2], "r²SCAN+rVV10": [-0.07, 1.25, 0.2, 2.3, 3.7], "optB88-vdW": [0.13, 1.44, -1.8, 0.6, 2.3], "RPBE": [0.25, 1.5, -2.4, 0.1, 1.9], "bonds_at_the_saddle": "C–H 1.75 Å", "log10_prefactor": 13.3}, {"step": "CH2CHCH2* + H* → CH3CHCH2*", "rev-vdW-DF2": [-0.15, 0.72, 6.9, 8.2, 9.1], "r²SCAN+rVV10": [-0.06, 0.79, 6.1, 7.6, 8.6], "optB88-vdW": [-0.13, 0.76, 6.4, 7.8, 8.8], "RPBE": [-0.24, 0.59, 8.2, 9.3, 10.0], "bonds_at_the_saddle": "C–H 1.38 Å", "log10_prefactor": 14.5}, {"step": "CH3CHCH2* → CH3CHCH2(g)", "rev-vdW-DF2": [1.07, 1.07, 7.2, 9.0, 10.3], "r²SCAN+rVV10": [1.23, 1.23, 5.4, 7.6, 9.1], "optB88-vdW": [1.1, 1.1, 6.8, 8.7, 10.1], "RPBE": [0.33, 0.33, 13.0, 13.1, 13.1], "log10_prefactor": 18.4}, {"step": "Ni* → Ni(s)", "reaction_energy_eV": {"rev-vdW-DF2": 0.28, "r²SCAN+rVV10": 0.28, "optB88-vdW": 0.23, "RPBE": 0.4}}, {"step": "1/2 Ni(s) + Si* → 1/2 NiSi2(s)", "times": "2", "reaction_energy_eV": {"rev-vdW-DF2": -0.59, "r²SCAN+rVV10": -0.73, "optB88-vdW": -0.47, "RPBE": -0.49}}]}, {"dose": "SiH2I2", "sum": "cyclo[CCHCHCHCH]* + 3 SiH2I2(g) → CpH(g) + SiI2(g) + 4 HI(g) + 2 Si*", "steps": [{"step": "SiH2I2(g) → SiH2I2*", "times": "3", "rev-vdW-DF2": [-0.54, 0.0, 4.7, 4.6, 4.6], "r²SCAN+rVV10": [-0.54, 0.0, 4.7, 4.6, 4.6], "optB88-vdW": [-0.65, 0.0, 4.7, 4.6, 4.6], "RPBE": [0.25, 0.25, -2.5, -1.7, -1.2]}, {"step": "SiH2I2* → SiH2I* + I*", "times": "3", "rev-vdW-DF2": [-1.08, 0.24, 10.2, 10.7, 10.9], "r²SCAN+rVV10": [-1.23, 0.31, 9.5, 10.0, 10.4], "optB88-vdW": [-1.07, 0.26, 10.0, 10.4, 10.8], "RPBE": [-0.99, 0.41, 8.4, 9.1, 9.6], "bonds_at_the_saddle": "I–Si 2.54 Å", "log10_prefactor": 12.8}, {"step": "SiH2I* → SiH2* + I*", "times": "3", "note": "Its lowest proposed path had no saddle. Any further barrier is the height of a pose on that path over the lowest one.", "rev-vdW-DF2": [-0.14, 0.41, 8.0, 8.7, 9.2], "r²SCAN+rVV10": [-0.19, 0.52, 6.8, 7.7, 8.4], "optB88-vdW": [-0.07, 0.48, 7.3, 8.1, 8.7], "RPBE": [-0.06, 0.58, 6.1, 7.2, 7.9], "log10_prefactor": 12.3}, {"step": "SiH2* → SiH* + H*", "times": "3", "rev-vdW-DF2": [-0.1, 0.39, 9.5, 10.1, 10.5], "r²SCAN+rVV10": [-0.14, 0.42, 9.1, 9.8, 10.3], "optB88-vdW": [-0.12, 0.42, 9.2, 9.9, 10.3], "RPBE": [-0.13, 0.37, 9.7, 10.3, 10.7], "bonds_at_the_saddle": "Si–H 1.98 Å", "log10_prefactor": 13.5}, {"step": "SiH* → Si* + H*", "times": "3", "note": "Its lowest proposed path only rose, with no saddle, so the barrier is a lower bound for that path.", "rev-vdW-DF2": [-0.28, 0.14, 11.8, 12.0, 12.2], "r²SCAN+rVV10": [-0.3, 0.19, 11.3, 11.6, 11.8], "optB88-vdW": [-0.32, 0.14, 11.8, 12.0, 12.2], "RPBE": [-0.33, 0.14, 11.8, 12.0, 12.1], "log10_prefactor": 13.2}, {"step": "cyclo[CCHCHCHCH]* + H* → (Cp)*", "rev-vdW-DF2": [-0.08, 1.25, 0.3, 2.6, 4.2], "r²SCAN+rVV10": [0.07, 1.33, -0.5, 1.9, 3.6], "optB88-vdW": [-0.13, 1.31, -0.4, 2.0, 3.7], "RPBE": [-0.25, 1.25, 0.3, 2.5, 4.2], "bonds_at_the_saddle": "C–H 1.75 Å", "log10_prefactor": 13.6}, {"step": "(Cp)* + H* → CpH*", "rev-vdW-DF2": [-0.36, 0.89, 3.7, 5.2, 6.3], "r²SCAN+rVV10": [-0.34, 0.99, 2.6, 4.3, 5.6], "optB88-vdW": [-0.31, 0.96, 2.9, 4.6, 5.8], "RPBE": [-0.25, 0.92, 3.3, 4.9, 6.1], "bonds_at_the_saddle": "C–H 1.33 Å", "log10_prefactor": 13.0}, {"step": "CpH* → CpH(g)", "rev-vdW-DF2": [1.46, 1.46, 3.5, 6.1, 7.8], "r²SCAN+rVV10": [1.65, 1.65, 1.5, 4.4, 6.4], "optB88-vdW": [1.48, 1.48, 3.3, 5.9, 7.7], "RPBE": [0.45, 0.45, 13.0, 13.1, 13.1], "log10_prefactor": 18.9}, {"step": "Si* + I* → SiI*", "times": "5", "rev-vdW-DF2": [0.41, 0.72, 5.0, 6.3, 7.2], "r²SCAN+rVV10": [0.44, 0.89, 3.2, 4.9, 6.0], "optB88-vdW": [0.46, 0.76, 4.6, 6.0, 7.0], "RPBE": [0.46, 0.84, 3.7, 5.2, 6.3], "bonds_at_the_saddle": "Si–I 2.69 Å", "log10_prefactor": 12.7}, {"step": "SiI* + H* → HI* + Si*", "times": "4", "rev-vdW-DF2": [0.98, 0.98, 2.9, 4.6, 5.8], "r²SCAN+rVV10": [1.2, 1.22, 0.4, 2.5, 4.0], "optB88-vdW": [0.97, 0.97, 3.2, 4.8, 6.0], "RPBE": [0.85, 0.9, 3.7, 5.3, 6.4], "bonds_at_the_saddle": "Si–I 3.47 Å, I–H 1.94 Å", "log10_prefactor": 13.2}, {"step": "SiI* + I* → SiI2(g)", "note": "No minimum was found for SiI2*, whose pieces stand for it.", "rev-vdW-DF2": [2.41, 2.41, -7.6, -3.4, -0.4], "r²SCAN+rVV10": [2.72, 2.72, -10.9, -6.1, -2.7], "optB88-vdW": [2.41, 2.41, -7.7, -3.4, -0.4], "RPBE": [1.56, 1.56, 1.4, 4.1, 6.0], "log10_prefactor": 17.8}, {"step": "HI* → HI(g)", "times": "4", "rev-vdW-DF2": [0.28, 0.28, 12.0, 12.3, 12.6], "r²SCAN+rVV10": [0.27, 0.27, 12.1, 12.4, 12.7], "optB88-vdW": [0.32, 0.32, 11.5, 12.0, 12.3], "RPBE": [-0.07, 0.0, 13.0, 13.1, 13.1], "log10_prefactor": 14.8}]}]}, "competing_reactions": {"fastest_steps_of_each_reactant_and_ligand": {"Ni(CH2CHCH2)(Cp)*": [{"step": "Ni(CH2CHCH2)(Cp)* → Ni(Cp)* + CH2CHCH2*", "values": "as above"}, {"step": "Ni(CH2CHCH2)(Cp)* → Ni(CH2CHCH2)* + (Cp)*", "note": "Its top is the highest of several saddles.", "rev-vdW-DF2": [-1.26, 0.43, 8.6, 9.4, 10.0], "r²SCAN+rVV10": [-1.28, 0.59, 7.0, 8.1, 8.8], "optB88-vdW": [-1.2, 0.4, 9.0, 9.7, 10.2], "RPBE": [-1.2, 0.46, 8.3, 9.2, 9.8], "bonds_at_the_saddle": "Ni–C 2.10 Å", "log10_prefactor": 13.2}, {"step": "Ni(CH2CHCH2)(Cp)* → Ni(cyclo[CCHCHCHCH])(CH2CHCH2)* + H*", "note": "Its top is the highest of several saddles.", "rev-vdW-DF2": [-0.63, 0.99, 5.2, 6.7, 7.8], "r²SCAN+rVV10": [-0.89, 1.1, 3.9, 5.7, 6.9], "optB88-vdW": [-0.61, 1.02, 4.8, 6.4, 7.5], "RPBE": [-0.27, 1.18, 3.1, 5.0, 6.3], "bonds_at_the_saddle": "C–H 1.65 Å", "log10_prefactor": 15.4}, {"step": "Ni(CH2CHCH2)(Cp)* → Ni(CH2CHCH2)Cp(g)", "rev-vdW-DF2": [1.72, 1.72, 0.6, 3.6, 5.7], "r²SCAN+rVV10": [1.94, 1.94, -1.7, 1.7, 4.1], "optB88-vdW": [1.84, 1.84, -0.7, 2.6, 4.8], "RPBE": [0.45, 0.45, 13.0, 13.1, 13.1], "log10_prefactor": 18.7}], "SiH2I2*": [{"step": "SiH2I2* → SiH2I2(g)", "rev-vdW-DF2": [0.54, 0.54, 11.7, 12.5, 13.0], "r²SCAN+rVV10": [0.54, 0.54, 11.6, 12.5, 13.0], "optB88-vdW": [0.65, 0.65, 10.5, 11.5, 12.2], "RPBE": [-0.25, 0.0, 13.0, 13.1, 13.1], "log10_prefactor": 17.2}, {"step": "SiH2I2* → SiH2I* + I*", "values": "as above"}, {"step": "SiH2I2* → SiHI2* + H*", "rev-vdW-DF2": [-0.88, 7.0, 8.0, 8.8], "r²SCAN+rVV10": [-1.07, 0.77, 5.9, 7.1, 8.0], "optB88-vdW": [-0.87, 0.71, 6.5, 7.7, 8.5], "RPBE": [-0.78, 0.76, 6.1, 7.3, 8.2], "bonds_at_the_saddle": "Si–H 1.99 Å", "log10_prefactor": 13.9}], "CH2CHCH2*": [{"step": "CH2CHCH2* → CH2CCH2* + H*", "rev-vdW-DF2": [0.18, 1.29, 1.3, 3.5, 5.0], "r²SCAN+rVV10": [0.05, 1.21, 2.2, 4.2, 5.6], "optB88-vdW": [0.23, 1.4, 0.1, 2.5, 4.2], "RPBE": [0.29, 1.42, 0.0, 2.4, 4.1], "bonds_at_the_saddle": "C–H 1.73 Å", "log10_prefactor": 14.8}, {"step": "CH2CHCH2* → CH2CHCH* + H*", "rev-vdW-DF2": [0.25, 1.54, -0.6, 2.0, 3.8], "r²SCAN+rVV10": [0.1, 1.57, -0.9, 1.8, 3.6], "optB88-vdW": [0.21, 1.61, -1.3, 1.4, 3.4], "RPBE": [0.17, 1.52, -0.4, 2.2, 4.0], "bonds_at_the_saddle": "C–H 1.41 Å", "log10_prefactor": 15.5}, {"step": "CH2CHCH2* → CH2CH* + CH2*", "rev-vdW-DF2": [0.81, 1.84, -5.0, -1.7, 0.7], "r²SCAN+rVV10": [0.8, 1.83, -4.9, -1.6, 0.8], "optB88-vdW": [0.77, 1.86, -5.1, -1.8, 0.6], "RPBE": [0.71, 1.95, -6.0, -2.5, 0.0], "bonds_at_the_saddle": "C–C 2.54 Å", "log10_prefactor": 14.6}], "(Cp)*": [{"step": "(Cp)* → cyclo[CCHCHCHCH]* + H*", "values": "as above"}, {"step": "(Cp)* → CHCHCHCHCH*", "rev-vdW-DF2": [0.44, 1.66, -4.8, -1.9, 0.2], "r²SCAN+rVV10": [0.29, 1.63, -4.4, -1.5, 0.5], "optB88-vdW": [0.39, 1.69, -5.1, -2.1, 0.0], "RPBE": [0.52, 1.88, -7.1, -3.8, -1.4], "bonds_at_the_saddle": "C–C 2.45 Å", "log10_prefactor": 12.8}]}, "the_precursor_alone": {"about": "One dose and purge of the precursor on the clean face at 400 °C, in rev-vdW-DF2's simulation.", "gases_given_off_less_taken_up_per_nm2": {"Ni(CH2CHCH2)Cp(g)": -6.8, "CH3CHCH2(g)": 4.4, "CH2CCH2(g)": 2.3, "CpH(g)": 2.1}, "left_on_each_nm2": {"cyclo[CCHCHCHCH]*": 3.8, "cyclo[CH(Si)CHCHCHCH]*": 0.92, "CHCHCH*": 0.14}, "one_of_its_routes": "1/3 NiSi2(s) + Ni(CH2CHCH2)Cp(g) → 2/3 Ni2Si(s) + cyclo[CCHCHCHCH]* + CH3CHCH2(g)", "steps": [{"step": "Ni(CH2CHCH2)Cp(g) → Ni(CH2CHCH2)(Cp)*", "values": "as above"}, {"step": "Ni(CH2CHCH2)(Cp)* → Ni(Cp)* + CH2CHCH2*", "values": "as above"}, {"step": "Ni(Cp)* → Ni* + (Cp)*", "values": "as above"}, {"step": "(Cp)* → cyclo[CCHCHCHCH]* + H*", "values": "as above"}, {"step": "CH2CHCH2* + H* → CH3CHCH2*", "values": "as above"}, {"step": "CH3CHCH2* → CH3CHCH2(g)", "values": "as above"}, {"step": "Ni* → Ni(s)", "values": "as above"}, {"step": "2/3 NiSi2(s) → 1/3 Ni2Si(s) + Si*", "times": "2", "reaction_energy_eV": {"rev-vdW-DF2": 0.22, "r²SCAN+rVV10": 0.38, "optB88-vdW": 0.13, "RPBE": 0.14}}, {"step": "1/2 Ni(s) + Si* → 1/2 NiSi2(s)", "times": "2", "values": "as above"}]}, "by_thermodynamics": {"about": "Each reactant's most favourable overall reaction by itself or with the film, whatever its rate, among the calculated solids and this network's gases, by rev-vdW-DF2's free energy at 300 °C.", "Ni(CH2CHCH2)Cp": {"reaction": "9 NiSi2(s) + Ni(CH2CHCH2)Cp(g) → 10 NiSi(s) + 8 SiC(s) + 5 H2(g)", "electronic energy, and free energy at 200, 300 and 400 °C with each gas at 1 bar, in eV": {"rev-vdW-DF2": [-7.08, -9.55, -9.84, -10.15], "r²SCAN+rVV10": [-6.74, -9.21, -9.51, -9.82], "optB88-vdW": [-7.92, -10.39, -10.69, -10.99], "RPBE": [-3.96, -6.43, -6.72, -7.03]}, "agreement": "The functionals agree on the sign at 300 °C, where they differ by up to 3.97 eV, or 43% of its mean size."}, "SiH2I2": {"reaction": "SiH2I2(g) → 1/2 Si(s) + 1/2 SiI4(g) + H2(g)", "electronic energy, and free energy at 200, 300 and 400 °C with each gas at 1 bar, in eV": {"rev-vdW-DF2": [-0.11, -0.29, -0.32, -0.35], "r²SCAN+rVV10": [-0.06, -0.24, -0.27, -0.3], "optB88-vdW": [-0.1, -0.27, -0.3, -0.34], "RPBE": [0.06, -0.11, -0.14, -0.17]}, "agreement": "The functionals agree on the sign at 300 °C, where they differ by up to 0.18 eV, or 70% of its mean size."}}, "decomposition_in_the_gas": {"method": "Single points in Gaussian bases in our DFT code, on PBE0-D3(BJ) structures, for the single steps that a search with the learned potential OrbMol-v2 found likeliest. Saddles have transition-state theory's rates, and bonds that break without one a ceiling, from rejoining at every collision. The rates are for 10 Pa of the vapour in 100 Pa of N2, and are forward ones alone, so less is lost where the products rejoin. Surfaces, chains and routes of several steps aren't counted, and can be far faster. Against 5 measured rates of silanes' and aluminium alkyls' eliminations at high pressure, the rates were off by a mean factor of 18.1 in ωB97M-V, 19.8 in PBE0-D3(BJ) and 86.0 in r²SCAN-D4. As free-energy barriers, in ωB97M-V, 8 differences between them of over 0.2 eV (0.68 on average) were 29% off, and 100% had the right sign. So ωB97M-V missed our pass mark (tenfold, with differences under 50% off and 85% right in sign). No transition metal's rate was checked, nor the slowing at low pressure. These rates aren't in the simulation.", "Ni(CH2CHCH2)Cp": {"fastest_at_400_°C": "Ni(CH2CHCH2)Cp → NiHCp + CH2CCH2", "doubts": ["Some of these results are doubtful; see the notes after them."], "log10 of a ceiling on the calculated channels' forward rate per second at 200, 300 and 400 °C": {"ωB97M-V": [-7.3, -2.6, 0.7], "PBE0-D3(BJ)": [-8.6, -3.6, -0.2], "r²SCAN-D4": [-12.4, -6.8, -2.9], "ωB97M(2)": [-23.1, -15.6, -10.4], "CCSD(T)": [-15.0, -8.9, -4.7]}, "notes_on_the_results": {"doubts": ["The fastest channel, Ni(CH2CHCH2)Cp → NiHCp + CH2CCH2, needs a change of spin, so its real rate may be lower by many powers of ten.", "ωB97M-V's energy of Ni(CH2CHCH2)Cp → NiHCp + CH2CCH2 is 70 kJ/mol below CCSD(T)'s 337 (both electronic), so the main value is unsure.", "The energy of Ni(CH2CHCH2)Cp → NiHCp + CH2CCH2 by ωB97M(2) lies 97 kJ/mol outside the other functionals' 267 to 313 (all electronic). Either side may be wrong."]}}, "SiH2I2": {"fastest_at_400_°C": "SiH2I2 → SiHI + HI", "log10 of the calculated channels' forward rate per second at 200, 300 and 400 °C": {"ωB97M-V": [-13.2, -8.7, -5.7], "PBE0-D3(BJ)": [-14.2, -9.5, -6.2], "r²SCAN-D4": [-14.1, -9.3, -6.1], "ωB97M(2)": [-13.8, -9.3, -6.1], "CCSD(T)": [-13.5, -9.0, -5.8]}}}}, "simulated_growth": {"about": "Simulated every 25 °C. Growth is the metal's atoms a nm² in the last cycle, and counts from 0.15. It's unlimited, as in chemical vapour deposition, if it's over 30 or if a dose of the precursor by itself still deposits over a quarter as much after 200 to 1,900 s of it, on the shared steps, which lack any traps or routes that this cycle's add. That deposit may then still be changing, by tenfold or more. What one reactant deposits otherwise is named at about that share, and etching is a net loss of the metal. Such rates assume an endless supply of gas. Self-limited growth needn't be saturated, since the cycle may clear the residues that stop a reactant by itself. A window is where growth is self-limited, the metal's share of the deposit is within 9 at.% of the film's, the precursor doesn't go on depositing with its residues, and no foreign solid is named. One is named only if it's favoured at the end of every dose (in unlimited growth, of the precursor's), among the elements and the incomplete set of compounds, nearly all binary, that were calculated. The face also has to hold over one atom a nm² of each of its foreign elements, even if only in whole ligands, so a solid may be favoured within a window too. Of several, the one that gains most for each of its atoms is named, though another may be more stable. All four functionals put every checked deposition from a halide, a carbonyl or RuO4 too far uphill, by about half of its enthalpy's mean size, so a lack of growth, or etching, may be false even where they agree.", "doubt": "Any metal from the precursor by itself grows at this compound face's rates, though it would soon cover the face, so such growth may be false. The precursor's carbon has no sink in the model's main runs, so any that stays shuts the face, and limits the growth by assumption. A lack of deposition by the precursor alone, or a window's upper end, is therefore no sign that it's stable. In the other limit, if its carbon can also become graphite with no barrier, which may be too easy, the precursor alone first goes on depositing at 550 °C in rev-vdW-DF2. Only bare C atoms and chains become graphite, so any other fragments can jam the face, and delay that by over 100 K. In rev-vdW-DF2 at 325 °C a dose converts or removes nearly all of the main solid in the one layer within reach, so with a deeper reach it might go on. Whether rev-vdW-DF2 has a window rests on which adsorbates are assumed to crowd each other.", "rev-vdW-DF2": {"outcomes": {"50 to 150 °C": "no growth of NiSi2", "175 to 225 °C": "no growth of NiSi2, with solid C favoured", "250 to 300 °C": "self-limited growth, off the film's composition, with solid C favoured", "325 °C": "self-limited growth, off the film's composition, with solid C favoured; a dose converts or removes nearly all of the main solid within reach, so the amounts may depend on that assumed depth", "350 °C": "self-limited growth, off the film's composition, with solid C favoured", "375 °C": "self-limited growth", "400 °C": "self-limited growth, with solid SiC favoured", "425 to 600 °C": "self-limited growth, with solid C favoured", "625 °C": "self-limited growth, with solid C favoured; a dose converts or removes nearly all of the main solid within reach, so the amounts may depend on that assumed depth", "650 °C": "self-limited growth; a dose converts or removes nearly all of the main solid within reach, so the amounts may depend on that assumed depth"}, "°C": [100, 150, 200, 250, 300, 350, 400], "Ni in a cycle": [0, 0, 0.041, 0.17, 0.87, 3.1, 7.5], "Si in a cycle": [0, 0, 0.019, 0.087, 0.52, 2.7, 15], "Ni from the precursor alone, with no sink for its carbon": [0, 0.019, 0, 0, 0, 0, 0], "Ni from the precursor alone, if its residues can form solids, and its carbon graphite, with no barrier": [0, 0.019, 0, 0, 0, 0, 0], "still_changing_in_the_last_cycle": "125 and 450 to 475 °C", "earlier_cycles_that_did_grow_where_the_last_doesn't,_if_ten_or_more": {"150 °C": 11, "225 °C": 13}, "C left in broken ligands by its first dose": [9.6, 5.9, 20, 34, 30, 26, 24], "at_225_°C_where_the_cycles_give_no_growth": {"left_on_each_nm2": {"I*": 4.8, "cyclo[CCHCHCHCH]*": 3.8, "NiI*": 0.077, "CHCHCH*": 0.065}, "most_limiting_step": "SiH2I2* → SiH2I* + I*, in the dose and purge of SiH2I2. Its barrier on the bare face is 0.24 eV. Made ten times faster both ways, it raises the growth a few cycles later from 0.059 to 0.21, the most of 15 tried that pile up no residue. Over the last 20 of 200 more cycles the mean growth is 0.22 with that haste, and 0.059 without."}}, "r²SCAN+rVV10": {"outcomes": {"50 to 225 °C": "no growth of NiSi2", "250 to 325 °C": "no growth of NiSi2, with solid C favoured", "350 to 450 °C": "self-limited growth, off the film's composition, with solid C favoured", "475 °C": "self-limited growth, with solid C favoured; a dose converts or removes nearly all of the main solid within reach, so the amounts may depend on that assumed depth", "500 to 650 °C": "self-limited growth, with solid C favoured"}, "°C": [100, 150, 200, 250, 300, 350, 400], "Ni in a cycle": [0, 0, 0, 0, 0.066, 0.31, 1.1], "Si in a cycle": [0, 0, 0, 0, 0.03, 0.18, 0.75], "Ni from the precursor alone, with no sink for its carbon": [0.013, 0, 0, 0, 0, 0, 0], "Ni from the precursor alone, if its residues can form solids, and its carbon graphite, with no barrier": [0.013, 0, 0, 0, 0, 0, 0], "still_changing_in_the_last_cycle": "100 and 500 to 550 °C", "earlier_cycles_that_did_grow_where_the_last_doesn't,_if_ten_or_more": {"325 °C": 95}, "C left in broken ligands by its first dose": [9.7, 14, 30, 32, 30, 28, 26], "at_325_°C_where_the_cycles_give_no_growth": {"left_on_each_nm2": {"I*": 4.8, "cyclo[CCHCHCHCH]*": 3.8, "CHCHCCHCH*": 0.065}, "most_limiting_step": "SiH2I2* → SiH2I* + I*, in the dose and purge of SiH2I2. Its barrier on the bare face is 0.31 eV. Made ten times faster both ways, it raises the growth a few cycles later from 0.15 to 0.4, the most of 14 tried that pile up no residue. Over the last 20 of 200 more cycles the mean growth is 0.41 with that haste, and 0.15 without."}}, "optB88-vdW": {"outcomes": {"50 to 125 °C": "no growth of NiSi2", "150 to 225 °C": "no growth of NiSi2, with solid C favoured", "250 to 325 °C": "self-limited growth, off the film's composition, with solid C favoured", "350 to 400 °C": "self-limited growth, with solid SiC favoured", "425 to 625 °C": "self-limited growth, with solid C favoured", "650 °C": "self-limited growth; a dose converts or removes nearly all of the main solid within reach, so the amounts may depend on that assumed depth"}, "°C": [100, 150, 200, 250, 300, 350, 400], "Ni in a cycle": [0, 0.015, 0.018, 0.18, 1.0, 7.2, 6.5], "Si in a cycle": [0, 0, 0.0088, 0.093, 0.57, 14, 13], "Ni from the precursor alone, with no sink for its carbon": [0.006, 0.017, 0.0057, 0, 0, 0.0055, 0.0097], "Ni from the precursor alone, if its residues can form solids, and its carbon graphite, with no barrier": [0.006, 0.017, 0.0057, 0, 0, 0.0055, 0.0097], "still_changing_in_the_last_cycle": "175 and 425 to 475 °C", "earlier_cycles_that_did_grow_where_the_last_doesn't,_if_ten_or_more": {"175 °C": 13, "200 °C": 10, "225 °C": 12}, "C left in broken ligands by its first dose": [9.7, 8.8, 4.6, 24, 34, 31, 28], "at_225_°C_where_the_cycles_give_no_growth": {"left_on_each_nm2": {"I*": 5.0, "cyclo[CCHCHCHCH]*": 3.6, "CHCHCH*": 0.26, "Ni(cyclo[CCHCHCHCH])*": 0.12}, "most_limiting_step": "SiH2I2* → SiH2I* + I*, in the dose and purge of SiH2I2. Its barrier on the bare face is 0.26 eV. Made ten times faster both ways, it raises the growth a few cycles later from 0.061 to 0.21, the most of 14 tried that pile up no residue. Over the last 20 of 200 more cycles the mean growth is 0.22 with that haste, and 0.06 without."}}, "RPBE": {"outcomes": {"50 to 125 °C": "no growth of NiSi2", "150 to 600 °C": "no growth of NiSi2, with solid C favoured", "625 to 650 °C": "self-limited growth, off the film's composition, with solid C favoured"}, "°C": [100, 150, 200, 250, 300, 350, 400], "Ni in a cycle": [0, 0, 0.0065, 0, 0, 0, 0], "Si in a cycle": [0, 0, 0, 0, 0, 0, 0], "Ni from the precursor alone, with no sink for its carbon": [-0.012, -0.014, -0.011, 0.0073, 0, 0, 0], "Ni from the precursor alone, if its residues can form solids, and its carbon graphite, with no barrier": [-0.012, -0.014, -0.011, 0.0073, 0, 0, 0], "still_changing_in_the_last_cycle": "150 and 525 °C", "C left in broken ligands by its first dose": [2.8, 2.3, 0.52, 2.4, 5.5, 7.0, 7.5], "at_400_°C_where_the_cycles_give_no_growth": {"left_on_each_nm2": {"cyclo[CCHCHCHCH]*": 2.4, "Si*": 1.1, "Ni(cyclo[CCHCHCHCH])*": 0.87, "CHCHCH*": 0.25}, "most_limiting_step": "The face is still slowly filling with C, of which the doses remove less than they bring."}}, "rev-vdW-DF2, if every adsorbate crowds every other": {"50 to 150 °C": "no growth of NiSi2", "175 to 525 °C": "no growth of NiSi2, with solid C favoured", "550 °C": "no growth of NiSi2, with solid C favoured; the precursor by itself deposits more if its residues can form Ni3C (which is unstable to its elements at 300 °C, and so stands for an impure film)", "575 °C": "unlimited growth, off the film's composition, with solid C favoured", "600 to 625 °C": "self-limited growth, with solid C favoured", "650 °C": "self-limited growth"}, "rev-vdW-DF2, if a metal atom can join or leave the film with one halogen, as at a kink": {"50 to 150 °C": "no growth of NiSi2", "175 to 225 °C": "no growth of NiSi2, with solid C favoured", "250 to 300 °C": "self-limited growth, off the film's composition, with solid C favoured", "325 °C": "self-limited growth, off the film's composition, with solid C favoured; a dose converts or removes nearly all of the main solid within reach, so the amounts may depend on that assumed depth", "350 °C": "self-limited growth, off the film's composition, with solid C favoured", "375 °C": "self-limited growth", "400 °C": "self-limited growth, with solid SiC favoured", "425 to 600 °C": "self-limited growth, with solid C favoured", "625 °C": "self-limited growth, with solid C favoured; a dose converts or removes nearly all of the main solid within reach, so the amounts may depend on that assumed depth", "650 °C": "self-limited growth; a dose converts or removes nearly all of the main solid within reach, so the amounts may depend on that assumed depth"}}, "one_simulated_cycle": {"about": "Cycle 100 of rev-vdW-DF2's simulation at 375 °C, on each nm². Only the largest amounts are given.", "doses": [{"dose": "Ni(CH2CHCH2)Cp", "gases_given_off_less_taken_up": {"Ni(CH2CHCH2)Cp(g)": -7.5, "CH3CHCH2(g)": 5.0, "CH2CCH2(g)": 2.4, "CpH(g)": 1.3}, "left_after_its_purge": {"cyclo[CCHCHCHCH]*": 3.7, "cyclo[CH(Si)CHCHCHCH]*": 2.6, "Si*": 0.68, "CHCHC*": 0.24, "CHCHCH*": 0.12}, "change_in_solids": {"NiSi2(s)": 4.6, "NiSi(s)": 2.9}}, {"dose": "SiH2I2", "gases_given_off_less_taken_up": {"HI(g)": 30, "SiH2I2(g)": -21, "CpH(g)": 6.2, "SiI2(g)": 6.2, "H2(g)": 1.3, "CH3CHCH2(g)": 0.15, "SiI4(g)": 0.098}, "left_after_its_purge": {"Si*": 16, "CHCHC*": 0.24}, "change_in_solids": {"NiSi2(s)": 2.9, "NiSi(s)": -2.9}}]}, "simulated_window_up_to_400_°C": {"rev-vdW-DF2": "375 °C", "r²SCAN+rVV10": "none", "optB88-vdW": "none", "RPBE": "none", "agreement": "The functionals disagree on whether there is one.", "rev-vdW-DF2, if every adsorbate crowds every other": "none", "rev-vdW-DF2, if a metal atom can join or leave the film with one halogen, as at a kink": "375 °C", "what the precursor's own deposition leaves of each window if its carbon can also become graphite with no barrier": {"rev-vdW-DF2": "375 °C"}, "caveat": "Within rev-vdW-DF2's window, a long dose of the precursor by itself favours solid C. It might go on decomposing on that solid, which the model can't show, so a real window may end far lower.", "solids_within_a_cycle": "At 375 °C rev-vdW-DF2 favours solid C after Ni(CH2CHCH2)Cp, by 1.24 eV an atom. The model keeps such atoms on top, for another dose to remove, so a real film may be less pure, or that solid.", "self-limited growth, without the window's other conditions": {"rev-vdW-DF2": "250 to 400 °C", "r²SCAN+rVV10": "350 to 400 °C", "optB88-vdW": "250 to 400 °C", "RPBE": "none"}}}